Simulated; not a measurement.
{"formula": "Tl4PoO", "space_group": "P2_1/m", "property": "electric field gradients and quadrupole couplings", "method": {"name": "r²SCAN+rVV10", "program": "dft", "known_error": "In our tests on 74 crystals, 83 quadrupole couplings of various elements lay typically 10% from the measured ones, and within 25% four times in five, though small ones can be far off."}, "notes": ["The gradients are for atoms at rest. Vzz is the tensor's principal value of largest size. A coupling is the size of eQVzz/h, for the isotope's tabulated quadrupole moment Q (Stone, IAEA, INDC(NDS)-0833, 2021). A site's number counts its element's sites in the structure's order.", "Spin–orbit coupling is left out, which can move the gradients at and beside Tl and Po. In our tests it moved some heavy elements' by next to nothing, and Bi's in Bi₂Se₃ by over half.", "The remaining notes are on the crystal's structure and ground state.", "Nearly all the compounds of Po from which the hull is built are copies of like elements' compounds, so a missing competing phase is likelier than usual."], "caution": "Some of these results are doubtful; see the notes after them.", "structure": {"cell": {"a": 6.812, "b": 7.173, "c": 7.647, "beta": 98.82}, "sites": [["Tl", "2e", 0.1099, 0.25, 0.1784], ["Tl", "2e", 0.5581, 0.25, 0.9567], ["Tl", "4f", 0.2978, 0.0024, 0.6078], ["Po", "2e", 0.9261, 0.25, 0.739], ["O", "2e", 0.7758, 0.25, 0.2158]], "relaxed_in": "r²SCAN+rVV10", "starting_structure": "a guess, made by putting other elements into another crystal's structure, with its cell estimated from like compounds, by learned potentials and a fit to DFT's volumes"}, "values": {"sites": {"Tl1": {"Vzz_1e21_V_per_m2": -30.9, "asymmetry": 0.08}, "Tl2": {"Vzz_1e21_V_per_m2": -38.1, "asymmetry": 0.99}, "Tl3": {"Vzz_1e21_V_per_m2": -24.5, "asymmetry": 0.39}, "Po": {"Vzz_1e21_V_per_m2": -14.8, "asymmetry": 0.36}, "O": {"Vzz_1e21_V_per_m2": 0.56, "asymmetry": 0.84, "Vzz_axis": "towards a neighbouring Tl", "isotope": "17O", "quadrupole_coupling_size_MHz": 0.347, "highest_NQR_line_MHz": 0.094}}}, "ground_state": {"method": "r²SCAN+rVV10", "program": "dft", "energy_above_hull_meV_per_atom": 42, "magnetic_order": "none"}, "notes_on_the_results": {"notes": ["By Löwdin's projections, O's p orbital along the axis of Vzz holds 1.63 electrons, and the two across it 1.64 each on average. These counts move charge from anions to cations, so they compare only between sites with like neighbours, and to about 0.03 electron. In our tests an imbalance of under 0.2 electron followed the gradient poorly.", "At Tl1, Tl2, Tl3 and Po, a coarser mesh of k-points may change the gradient by up to a quarter, or by 0.04 × 10²¹ V/m² where it is small.", "We haven't compared a gradient at Tl1, Tl2, Tl3 and Po with measurement, so the known error doesn't cover it.", "Where the asymmetry is near 1, Vzz's sign and axis say little.", "The remaining notes are on the crystal's structure and ground state.", "The ground state's bands, in r²SCAN+rVV10, touch or overlap only slightly, and that functional can close a real gap.", "Spin–orbit coupling takes the ground state's density of states at the Fermi level from 0.02 to 0.08 per eV per atom."]}, "run_times": {"this_property": ["r²SCAN+rVV10 single point with electric field gradients, 2 runs (12 atoms): 34 s (280 k-points) and 52 s (504 k-points) on 16 vCPUs (Intel Xeon).", "r²SCAN+rVV10 single point (12 atoms, 280 k-points): 35 s on 16 vCPUs (Intel Xeon).", "Together these used 32 vCPU-minutes."]}}